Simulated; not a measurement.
{"formula": "In", "space_group": "I4/mmm", "property": "barrier to an atom's migration", "of": {"atom": "In", "mechanism": "interstitial", "path": "the easiest"}, "method": {"name": "r²SCAN in a supercell, on paths from nudged elastic bands in the learned potential PET-MAD", "program": "The DFT code, with UPET 0.3.1 and ASE 3.30 for the paths", "known_error": "For self-interstitials in our tests, plain r²SCAN was within 0.06 eV of the measured barrier in four pure metals, and 0.8 eV above it in platinum."}, "notes": ["The barrier is the least energy, above the lowest form of one isolated interstitial, at which the hops that were found join into an endless path. The energy to make the interstitial, its binding to other defects, and zero-point motion are left out.", "The supercell has 64 atoms and repeats every 13.1 Å, with the crystal's lattice held. The interstitial is neutral, since the crystal is a metal.", "The potential's own values, the hops' lengths, the neighbours at the saddle and the size corrections come from structures that the learned potential PET-MAD relaxed and DFT didn't. The potential was trained on r²SCAN.", "Each energy has its own size correction, for the strain between the defect and its periodic copies, which the potential finds in a cell of 320 atoms.", "Fixed settings of the search for hops, unless a run says otherwise: BFGS relaxes the defect's forms to 0.015 eV/Å or for 150 steps, whichever comes first. A band starts with 5 to 9 images between its ends, and has springs of 1 eV/Å² and the improved tangent. FIRE moves it to 0.3 eV/Å or for 25 steps, and then, with its top image climbing and looser limits for the others, to 0.04 eV/Å or for 80 steps. A band that passes a resting place is split there. A top image that hasn't settled is then moved on its own, by BFGS. A hop is given up if its ends relax to other places, if over 0.12 eV/Å is left on its top image, or if an atom jumps over 2.2 Å between images. In a larger cell BFGS relaxes each form and saddle to 0.01 eV/Å or for 110 steps, with a saddle kept from moving along its band. Any band still running 120 minutes into the search is stopped, and so is any relaxation at 180 minutes.", "Fixed settings of DFT's correction of a hop: it takes up to 10 quasi-Newton steps, which start from the potential's force constants and move no atom over 0.2 Å. They end once the next is predicted to change the energy by under 0.02 eV, or 0.06 after the last that is allowed, and that change is added. A saddle whose first forces reach 0.15 eV/Å (rms) is also tested by a step off it."], "caution": "Some of these results are doubtful; see the notes after them.", "structure": {"cell": {"a": 3.286, "c": 4.871}, "sites": [["In", "2a", 0, 0, 0]], "relaxed_in": "r²SCAN", "starting_structure": "a measured one from the Crystallography Open Database"}, "values": {"barrier_eV": 0.03, "path_crosses_the_crystal": "along ⟨110⟩, or along a like direction in a separate row", "hops_calculated_in_DFT": [{"between": "form A and form A", "atoms_move_by_Å": [1.51, 1.51, 1.24, 1.24], "saddle_above_the_lowest_form_eV": 0.01}, {"between": "form A and form A", "atoms_move_by_Å": [2.02, 1.43, 1.43, 0.88], "saddle_above_the_lowest_form_eV": 0.03}, {"between": "form A and form A", "atoms_move_by_Å": [1.43, 1.43, 1.43], "saddle_above_the_lowest_form_eV": 0.03}, {"between": "form A and form A", "atoms_move_by_Å": [1.54, 1.54, 1.43, 1.43], "saddle_above_the_lowest_form_eV": 0.04}, {"between": "form A and form A", "atoms_move_by_Å": [2.51, 1.43, 1.24], "saddle_above_the_lowest_form_eV": 0.06}, {"between": "form A and form A", "atoms_move_by_Å": [1.89, 1.43, 1.24, 1.01], "saddle_above_the_lowest_form_eV": 0.06}, {"between": "form A and form B", "atoms_move_by_Å": [1.43, 1.35, 1.24], "saddle_above_the_lowest_form_eV": 0.06}, {"between": "form A and form B", "atoms_move_by_Å": [1.69, 1.51, 1.24], "saddle_above_the_lowest_form_eV": 0.06}, {"between": "form A and form B", "atoms_move_by_Å": [2.09, 1.43, 1.24], "saddle_above_the_lowest_form_eV": 0.06}, {"between": "form A and form B", "atoms_move_by_Å": [1.97, 1.43, 1.29], "saddle_above_the_lowest_form_eV": 0.06}, {"between": "form B and form B", "atoms_move_by_Å": [2.36, 2.33], "saddle_above_the_lowest_form_eV": 0.06}], "energy_above_the_lowest_form_eV": {"form A": 0.0, "form B": 0.06}, "neighbours_of_the_atom_that_moves_farthest": {"at_the_limiting_saddle": "6 In at 2.87 to 3.09 Å", "nearest_other_atom_there": "In at 3.69 Å"}, "size_correction_in_the_barrier_eV": -0.01, "by_the_learned_potential_alone": {"barrier_eV": 0.01, "energies_along_the_limiting_hop_without_size_correction_eV": [0.01, 0.02, 0.03, 0.02, 0.02, 0.03, 0.03, 0.02, 0.01], "limiting_hop_bows_by_Å": 0.6}}, "ground_state": {"method": "r²SCAN", "program": "dft", "energy_above_hull_meV_per_atom": 0, "magnetic_order": "none"}, "notes_on_the_results": {"notes": ["As the potential relaxes it, without DFT, the interstitial can rest in several forms. Form A is spread out, with 3 In atoms off their sites in place of 2, whose sites span 3.37 Å. Form B, which is 0.04 eV higher, is at (0.43, 0.43, 0.00), with 6 In at 2.86 to 2.94 Å.", "For the lowest interstitial, the limiting saddle, the other form and 7 of the other saddles, DFT's energy is that of a structure which the potential relaxed and DFT didn't, since DFT's forces on it were already small.", "On the potential's interstitial and saddle, r²SCAN found forces of 0.03 eV/Å (rms), so small that the energy to be gained by relaxing was only estimated.", "By the potential alone, on structures that it relaxed and with its size corrections, joining hops into one network in the ab plane takes no more than its own easiest path.", "Joining hops into one network in all three directions takes 0.04 eV, by a calculation that rests partly on structures which only the potential relaxed.", "In the supercell the potential has 0.02 eV for the saddle that limits its own easiest path, and on the same structures, with no atom moved, a second potential, PET-OMat, has −0.09 eV.", "The search follows a limited number of forms and hops, and can miss a lower path. Of 32 candidate hops, 17 were followed to a saddle, and 2 of those proved to be several hops in a row."]}, "run_times": {"this_property": ["The learned potential PET-MAD, relaxations and nudged elastic bands for an interstitial's hops (65 atoms, at least 17 paths, minima and saddles relaxed again with 321 atoms): 16 min on 16 vCPUs (AMD EPYC).", "The learned potential PET-MAD, finite-difference Hessian to precondition DFT's steps, 13 runs (65 atoms): 39 to 68 s each on 4 vCPUs (AMD EPYC), summing to 12 min.", "r²SCAN single point, 16 runs (65 atoms, 75 k-points): 22 to 53 min each on 16 vCPUs, summing to 8.9 h.", "Together these used 147 vCPU-hours."]}}